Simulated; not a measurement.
{"material": "amorphous Si₉₀H₁₀ at 2.313 g/cm³", "nominal_atomic_percent": {"H": 10.0, "Si": 90.0}, "how_its_cells_were_made": "Learned potentials (NEPs) cooled 6 melts of about 107 atoms (starting temperature 1900 to 2300 K) at 4.2 to 290 K/ps, at the stated density. Of several coolings of each, the amorphous one of lowest energy was annealed by the learned potential PET-MAD. The amorphous ones were 6 from NEP89. VASP, in r²SCAN+rVV10 without spin, then relaxed each glass's atoms at 0 K. Springs hindered gas molecules from forming while it was hot. The density is an input. So fast a quench leaves far more dangling bonds than a real film has, and the composition may really crystallise or unmix.", "cell": "Number 6 of 6. One cell's values scatter about the glass's.", "atoms_in_the_cell": {"H": 10, "Si": 95}, "structure": {"method": "A learned potential's quench, last relaxed in r²SCAN+rVV10 by our DFT code.", "cubic_cell_side_angstrom": 12.435, "positions_angstrom": {"H": [[11.03, 1.16, 8.23], [9.47, 10.8, 9.66], [10.26, 1.66, 11.71], [11.66, 12.38, 9.91], [6.59, 3.11, 8.68], [8.65, 9.96, 11.48], [9.44, 12.25, 11.43], [8.48, 1.24, 9.58], [7.81, 4.27, 9.94], [7.91, 2.73, 11.49]], "Si": [[5.92, 12.05, 11.46], [6.89, 9.7, 8.53], [12.17, 2.57, 5.73], [1.8, 6.19, 8.79], [1.36, 7.21, 5.35], [9.11, 3.11, 1.98], [5.79, 8.48, 4.58], [3.28, 7.98, 9.44], [11.42, 9.94, 3.67], [8.82, 5.06, 9.18], [3.25, 4.09, 11.76], [8.09, 8.34, 4.47], [0.12, 0.9, 1.35], [1.73, 2.26, 8.77], [2.23, 7.52, 3.2], [4.53, 11.09, 1.81], [0.89, 6.7, 12.26], [1.91, 9.79, 2.36], [6.41, 4.92, 0.9], [9.82, 6.23, 12.18], [12.08, 10.41, 5.92], [6.14, 1.16, 1.26], [0.07, 9.41, 10.13], [4.96, 4.73, 2.78], [0.09, 3.15, 10.21], [2.98, 3.89, 1.7], [8.46, 12.42, 4.94], [2.18, 0.58, 4.31], [4.84, 5.74, 11.86], [2.75, 10.74, 4.34], [9.11, 10.33, 3.86], [1.37, 4.98, 10.76], [5.02, 10.61, 4.06], [3.51, 9.48, 7.64], [10.39, 9.4, 7.23], [9.12, 7.12, 10.13], [0.43, 11.6, 9.47], [7.39, 2.91, 0.44], [5.36, 3.55, 4.77], [6.74, 1.49, 3.51], [0.83, 11.17, 0.74], [11.58, 9.93, 12.17], [6.15, 12.34, 5.13], [9.45, 7.49, 6.17], [3.38, 9.38, 0.49], [10.77, 4.27, 0.78], [7.62, 3.77, 5.6], [3.48, 2.1, 5.46], [11.38, 12.43, 3.17], [11.35, 7.77, 0.52], [1.77, 3.28, 6.64], [5.31, 6.79, 9.84], [11.97, 6.16, 8.11], [6.79, 8.51, 0.24], [10.91, 4.17, 8.87], [9.21, 0.92, 2.82], [6.6, 10.77, 0.81], [1.63, 5.78, 1.82], [9.0, 4.48, 3.87], [3.82, 11.75, 8.16], [11.96, 5.33, 2.56], [3.86, 0.84, 1.28], [7.06, 8.23, 10.36], [8.91, 10.84, 8.27], [3.72, 2.56, 10.01], [4.63, 4.74, 6.71], [8.11, 5.65, 7.06], [11.1, 7.59, 2.8], [3.77, 0.69, 11.43], [6.0, 11.76, 9.17], [8.6, 11.35, 1.79], [9.55, 10.95, 12.15], [5.52, 8.54, 6.91], [1.94, 8.5, 11.24], [1.98, 11.68, 11.18], [7.9, 0.57, 8.37], [11.54, 2.3, 12.14], [2.44, 5.49, 6.68], [0.06, 0.3, 5.25], [11.26, 4.4, 4.57], [8.91, 6.74, 3.09], [1.77, 9.45, 6.08], [3.99, 10.49, 10.88], [10.65, 2.37, 7.43], [4.9, 0.93, 6.84], [7.96, 6.66, 1.02], [2.04, 1.79, 2.32], [4.54, 7.05, 3.16], [4.74, 7.6, 0.87], [8.59, 1.78, 6.5], [5.95, 6.36, 7.63], [10.98, 8.05, 9.04], [11.58, 6.4, 5.79], [5.2, 2.88, 8.19], [1.63, 0.13, 7.75]]}}, "density": {"method": "It's an input.", "g_per_cm3": 2.31}, "pressure": {"method": "The static pressure at that density, in r²SCAN+rVV10 by our DFT code.", "known_error": "It was within 1.5 GPa of VASP's in 19 films. It depends on the quench, and isn't a prediction of a deposited film's stress.", "gpa": 2.1}, "thermal_conductivity": {"method": "Calculated by the harmonic theory of Allen and Feldman, in r²SCAN+rVV10 without spin, by our plane-wave PAW DFT code. That relaxed the cell's atoms again at its volume, to 0.003 eV/Å, and found its force constants by perturbation theory, at 500 eV and the k-point (¼, ¼, ¼). They were interpolated to 4×4×4 wavevectors, with the long-ranged forces of the Born charges. A mode's diffusivity sums its couplings to the others by the heat flux, and we gave that sum's delta function a Gaussian's standard deviation of 1.1 meV, which is four spacings of the lower half of the modes. The modes have Bose–Einstein statistics, and the structure is frozen at every temperature. Anharmonicity, the long free paths of sound waves, any electrons' heat and a film's interfaces are left out.", "known_error": "It failed its check, and can read far too low. For 17 films of silicon nitride, silicon and carbon at room temperature, it gave a median 0.7 of the measured value, and 0.4 to 1.0 for eight in ten. It told them apart no better than one constant does. Hydrogenated silicon came out at a third of the measured value, and a bulk diamond-like carbon at under a tenth. Three carbon films read 0.8 to 1.5 at room temperature, and 0.4 to 0.9 at 100 K.", "cautions": ["Some of these results are doubtful; see the notes after them."], "at_300_k_w_per_m_k": 0.684, "along_x_y_and_z_at_300_k_w_per_m_k": [0.632, 0.75, 0.671], "by_temperature_w_per_m_k": {"100 K": 0.413, "150 K": 0.54, "200 K": 0.613, "250 K": 0.657, "300 K": 0.684, "400 K": 0.715, "500 K": 0.73, "600 K": 0.739}, "notes_on_the_results": {"cautions": ["In this cell, halving or doubling the Gaussian changes the value at 100 K by 12%."]}}, "dielectric_response": {"method": "Perturbation theory in r²SCAN+rVV10 by our DFT code, on a shifted 2×2×2 mesh, with the ions' part from the harmonic modes at Γ. One soft mode can dominate that part in a cell.", "known_error": "These weren't checked against measurements, and defect levels in a quenched cell's gap can inflate them. In 16 cells the electronic constant was a median 7% above that of a method in VASP, and the static one 11%.", "electronic_dielectric_constant": 20.0, "static_dielectric_constant": 22.1, "mean_born_charges_e": {"H": -0.65, "Si": 0.07}}, "run_times": ["r²SCAN+rVV10 relaxation, perturbation theory with a field and Allen–Feldman sums in our DFT code (105 atoms): 1,477 s on 16 vCPUs (AMD EPYC)."]}